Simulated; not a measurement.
{"material": "amorphous C₄₄H₃₄Si₂₂ at 2.087 g/cm³", "family": "covalent amorphous films", "design": {"base": "C", "second": "H", "second_percent": 34, "third": "Si", "third_percent": 22, "fourth": null, "fourth_percent": 0, "packing": 88}, "nominal_atomic_percent": {"C": 44.0, "H": 34.0, "Si": 22.0}, "method": "One cell of this glass, which learned potentials quenched from the melt and DFT then relaxed. One cell's values scatter about the glass's. Springs hindered gas molecules from forming while it was hot, and where there is Si they also hinder any O from bonding to C or H. The density is an input. So fast a quench leaves far more dangling bonds than a real film has, and the composition may really crystallise or unmix. VASP then calculated the cells in r²SCAN+rVV10 at one k-point, without spin. A cell counts as relaxed if no force is over 0.15 eV/Å. A learned potential proposes how the ions follow a strain or a field, and directions in which it slides are pinned. That can leave one cell's modulus a fifth too high. The moduli are Voigt's averages, an upper bound. Neighbours are counted within 0.4 Å of the sum of their covalent radii but not across four-membered rings, and their means are over the atoms other than hydrogen. The mean bond length averages each kind of bond's median, and leaves out bonds to hydrogen. The formation energy is from the elements' crystals and molecules, whose runs had their own cutoff and k-meshes, with no correction. The electrons' responses are plain r²SCAN's. The spectrum is of independent electrons on a finer mesh, with the empty bands raised by HSE06's shift. The index is at 633 nm, from ε∞ in a finite field, with that spectrum's dispersion. A defect's absorption can pull a cell's index below √ε∞.", "check_against_measurements": {"summary": "Against measurements on deposited films, at their measured densities, this method's mean error, and its root-mean-square error in a change, were: Young's modulus 15% high and 31% (9 cases, and 4 with no value); index 31% high and 76% (10 cases, and 7 with no value); dielectric constant κ 4% low and 23% (13 cases, and 1 with no value). Over amorphous materials of all sorts, they were 1% high and 2% for 50 bond lengths, and 1% high and 13% for 53 coordination numbers. The index did no better than predicting no change. No formation energy or thermal conductivity was compared.", "properties": {"Young's modulus": {"bar": "missed, with an error in a change of 31%, against a bar of 22% and 143% for predicting no change", "least_change_taken_as_resolved": "37%"}, "dielectric constant κ": {"bar": "missed, with an error in a change of 23%, against a bar of 15% and 40% for predicting no change", "least_change_taken_as_resolved": "27%"}, "mean bond length": {"bar": "missed, with an error in a change of 2.7% among films, against a bar of 2% and 22% for predicting no change", "least_change_taken_as_resolved": "4%"}, "mean coordination number": {"bar": "missed, with an error in a change of 13% (15% among films), against a bar of 10% and 69% for predicting no change", "least_change_taken_as_resolved": "17%"}}, "failed": {"refractive index": "an error in a change of 76%, against a bar of 3.5% and 18% for predicting no change"}}, "atoms_in_the_cell": {"C": 57, "H": 44, "Si": 29}, "density_g_per_cm3": 2.087, "youngs_modulus_gpa": 126.892, "mean_coordination": 3.884, "mean_bond_length_angstrom": 1.812, "formation_energy_ev_per_atom": 0.12, "pressure_gpa": 1.094, "bulk_modulus_gpa": 77.475, "shear_modulus_gpa": 51.707, "failures": [], "structure_from_the_learned_potential": {"cubic_cell_side_angstrom": 10.709, "positions_angstrom": {"C": [[6.612, 3.024, 0.975], [2.211, 1.77, 6.133], [3.177, 5.712, 2.641], [1.351, 9.962, 9.52], [3.6, 4.434, 5.272], [5.806, 8.177, 9.352], [5.098, 2.938, 0.901], [5.79, 1.691, 4.026], [7.002, 3.976, 2.173], [5.481, 6.762, 4.178], [2.624, 5.559, 10.559], [8.432, 5.133, 4.708], [5.854, 6.279, 1.075], [8.205, 3.158, 8.584], [0.71, 0.623, 1.337], [9.48, 2.589, 3.936], [9.378, 8.312, 9.335], [2.715, 3.287, 8.763], [5.223, 9.676, 5.747], [1.906, 5.699, 9.229], [7.891, 8.454, 2.07], [7.462, 0.816, 6.43], [10.653, 5.466, 7.948], [2.95, 7.845, 4.646], [4.599, 1.166, 9.015], [4.937, 2.219, 6.802], [8.174, 7.029, 2.655], [0.084, 8.341, 3.679], [7.7, 10.247, 7.306], [3.476, 0.218, 0.904], [1.633, 3.009, 3.33], [6.634, 10.613, 0.595], [5.676, 3.977, 3.026], [2.187, 10.576, 3.679], [2.34, 8.456, 1.498], [7.316, 0.007, 8.714], [10.028, 1.206, 3.898], [10.654, 10.553, 9.455], [4.42, 1.889, 3.372], [2.776, 3.095, 10.136], [5.477, 2.194, 8.253], [7.889, 7.996, 5.537], [2.579, 4.148, 0.349], [6.94, 0.854, 3.197], [8.811, 1.654, 0.326], [9.65, 9.58, 10.115], [8.565, 5.064, 0.056], [9.933, 5.457, 4.376], [6.163, 3.21, 4.32], [4.552, 3.071, 2.384], [4.859, 9.425, 2.738], [0.327, 6.123, 1.631], [0.443, 5.635, 9.336], [0.901, 4.414, 7.363], [4.683, 8.765, 9.947], [5.954, 7.656, 7.987], [2.225, 4.56, 8.174]], "H": [[1.101, 4.547, 6.304], [10.067, 9.304, 0.38], [1.375, 8.93, 9.156], [2.988, 4.896, 7.46], [0.496, 3.411, 7.487], [8.862, 8.48, 8.395], [2.052, 10.532, 8.904], [7.787, 0.8, 3.865], [10.236, 9.186, 3.271], [6.024, 4.75, 6.682], [5.783, 7.353, 0.971], [8.778, 7.616, 9.923], [8.674, 7.598, 6.19], [2.604, 8.149, 5.639], [2.364, 0.021, 4.749], [4.778, 3.866, 0.418], [9.602, 5.203, 7.85], [10.355, 0.066, 8.424], [7.828, 4.043, 8.07], [2.219, 6.644, 8.745], [5.001, 7.308, 7.578], [8.751, 9.958, 7.244], [3.795, 8.79, 9.306], [8.811, 9.045, 2.115], [10.135, 0.774, 4.902], [3.683, 5.803, 10.377], [6.698, 8.098, 9.963], [6.657, 6.818, 7.994], [9.276, 3.076, 8.395], [8.376, 8.809, 4.986], [1.211, 1.358, 6.07], [4.365, 9.627, 6.43], [8.349, 4.867, 5.768], [0.368, 2.57, 9.991], [10.305, 7.789, 9.114], [7.756, 8.36, 0.99], [9.446, 0.492, 3.315], [5.426, 5.81, 0.192], [8.234, 5.537, 9.833], [10.642, 8.391, 4.76], [5.409, 3.198, 8.7], [10.46, 5.848, 5.251], [0.082, 6.414, 7.397], [8.275, 1.098, 5.768]], "Si": [[5.708, 10.527, 9.67], [3.741, 0.295, 2.757], [5.046, 5.758, 2.672], [2.864, 2.812, 4.771], [6.561, 9.873, 2.311], [8.201, 0.006, 10.294], [10.035, 6.758, 3.002], [7.536, 5.655, 1.486], [4.713, 8.469, 4.317], [7.929, 3.541, 3.843], [5.21, 3.816, 5.838], [2.081, 6.6, 1.382], [4.057, 9.149, 1.066], [10.335, 5.5, 0.163], [7.357, 6.675, 4.329], [3.284, 1.937, 7.562], [7.339, 1.433, 1.452], [10.58, 1.355, 10.674], [2.837, 3.947, 2.189], [0.985, 1.162, 2.996], [7.235, 1.724, 8.021], [8.05, 3.259, 10.444], [1.799, 10.119, 0.637], [3.508, 6.036, 4.456], [0.012, 3.814, 3.798], [3.943, 1.719, 10.65], [1.877, 8.754, 3.358], [6.664, 8.856, 6.628], [5.73, 0.853, 5.704]]}}, "structure_relaxed_by_dft": {"cubic_cell_side_angstrom": 10.709, "positions_angstrom": {"C": [[6.592, 3.032, 0.952], [2.265, 1.686, 6.134], [3.158, 5.714, 2.644], [1.354, 10.004, 9.488], [3.596, 4.407, 5.311], [5.787, 8.155, 9.358], [5.072, 2.946, 0.903], [5.783, 1.701, 4.035], [6.987, 3.957, 2.169], [5.447, 6.744, 4.19], [2.633, 5.573, 10.554], [8.436, 5.117, 4.704], [5.857, 6.282, 1.063], [8.231, 3.134, 8.578], [0.766, 0.71, 1.301], [9.483, 2.582, 3.963], [9.428, 8.295, 9.408], [2.711, 3.285, 8.739], [5.22, 9.66, 5.768], [1.954, 5.71, 9.205], [7.877, 8.452, 2.064], [7.477, 0.786, 6.44], [10.678, 5.495, 7.909], [2.931, 7.858, 4.637], [4.562, 1.152, 9.013], [4.974, 2.225, 6.823], [8.158, 7.028, 2.659], [0.059, 8.361, 3.643], [7.721, 10.21, 7.335], [3.478, 0.215, 0.908], [1.631, 3.008, 3.356], [6.621, 10.623, 0.61], [5.662, 3.986, 3.019], [2.177, 10.579, 3.674], [2.332, 8.466, 1.474], [7.317, 10.665, 8.739], [10.018, 1.178, 3.873], [10.646, 10.594, 9.45], [4.398, 1.899, 3.398], [2.735, 3.087, 10.113], [5.506, 2.187, 8.296], [7.858, 7.986, 5.518], [2.542, 4.146, 0.33], [6.921, 0.874, 3.211], [8.806, 1.647, 0.34], [9.68, 9.594, 10.153], [8.58, 5.045, 0.055], [9.948, 5.467, 4.386], [6.151, 3.221, 4.324], [4.547, 3.076, 2.377], [4.859, 9.423, 2.743], [0.306, 6.175, 1.599], [0.482, 5.608, 9.31], [0.908, 4.44, 7.329], [4.668, 8.742, 9.958], [5.931, 7.625, 8.004], [2.239, 4.559, 8.159]], "H": [[1.145, 4.582, 6.27], [10.118, 9.345, 0.42], [1.381, 8.979, 9.092], [3.013, 4.876, 7.414], [0.486, 3.438, 7.437], [8.861, 8.428, 8.485], [2.062, 10.592, 8.889], [7.775, 0.818, 3.874], [10.222, 9.209, 3.21], [6.033, 4.77, 6.707], [5.812, 7.363, 0.982], [8.872, 7.595, 10.04], [8.694, 7.627, 6.137], [2.581, 8.196, 5.624], [2.361, 0.013, 4.753], [4.738, 3.88, 0.425], [9.621, 5.237, 7.816], [10.311, 0.091, 8.422], [7.825, 4.0, 8.039], [2.248, 6.66, 8.71], [4.98, 7.272, 7.584], [8.78, 9.939, 7.282], [3.776, 8.751, 9.316], [8.807, 9.042, 2.068], [10.11, 0.712, 4.869], [3.701, 5.818, 10.443], [6.694, 8.09, 9.959], [6.652, 6.796, 8.013], [9.312, 3.076, 8.399], [8.277, 8.827, 4.937], [1.212, 1.399, 6.097], [4.344, 9.616, 6.436], [8.343, 4.816, 5.76], [0.298, 2.672, 9.983], [10.369, 7.801, 9.155], [7.686, 8.351, 0.989], [9.415, 0.488, 3.269], [5.424, 5.822, 0.173], [8.254, 5.509, 9.819], [10.623, 8.439, 4.73], [5.43, 3.18, 8.762], [10.454, 5.892, 5.262], [0.111, 6.466, 7.394], [8.286, 1.049, 5.761]], "Si": [[5.712, 10.531, 9.686], [3.736, 0.289, 2.772], [5.033, 5.758, 2.658], [2.922, 2.743, 4.722], [6.563, 9.881, 2.332], [8.202, 10.701, 10.329], [10.016, 6.764, 3.006], [7.54, 5.651, 1.485], [4.702, 8.468, 4.326], [7.929, 3.524, 3.827], [5.241, 3.815, 5.865], [2.069, 6.62, 1.377], [4.053, 9.148, 1.081], [10.345, 5.473, 0.159], [7.346, 6.643, 4.328], [3.334, 1.9, 7.573], [7.323, 1.445, 1.462], [10.575, 1.405, 10.646], [2.813, 3.948, 2.212], [0.986, 1.18, 3.011], [7.261, 1.691, 8.032], [8.044, 3.249, 10.438], [1.805, 10.127, 0.61], [3.514, 6.049, 4.477], [0.021, 3.807, 3.892], [3.929, 1.72, 10.666], [1.855, 8.766, 3.35], [6.664, 8.838, 6.641], [5.742, 0.839, 5.714]]}}, "run_times": ["melt and quenches on learned NEPs in LAMMPS, and an anneal on PET-MAD-S 1.6, 6 runs (129 to 130 atoms): 8,143 to 8,435 s each on 4 vCPUs (AMD EPYC).", "r²SCAN+rVV10 relaxation in VASP, 6 runs (129 to 130 atoms): 308 to 1,009 s each on 16 vCPUs (AMD EPYC, Intel Xeon).", "r²SCAN response to a field in VASP, with no result, 3 runs: 56 to 106 s each on 16 vCPUs (AMD EPYC, Intel Xeon).", "r²SCAN+rVV10 elastic constants in VASP, 6 runs (129 to 130 atoms): 1,035 to 1,290 s each on 16 vCPUs (AMD EPYC).", "HSE06 levels in VASP, 4 runs (129 to 130 atoms): 98 to 900 s each on 16 vCPUs (AMD EPYC).", "r²SCAN optical spectrum in VASP, 4 runs (129 to 130 atoms): 456 to 1,148 s each on 16 vCPUs (AMD EPYC, Intel Xeon).", "r²SCAN response to a field in VASP (129 atoms): 1,189 s on 16 vCPUs (AMD EPYC).", "r²SCAN+rVV10 force constants in VASP (129 atoms): 885 s on 16 vCPUs (AMD EPYC)."]}